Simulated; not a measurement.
{"formula": "CsNaSrCl4", "space_group": "P2_1/m", "property": "relaxed structure and formation energy", "method": {"name": "r²SCAN+rVV10", "program": "dft"}, "notes": ["A learned potential took the relaxation's first steps, and DFT finished it. No distortion of lower symmetry was looked for, except any that an order of spins or orbitals brings, so the crystal may be unstable against one.", "The hull is built from a list of measured and predicted phases of these elements, in the same method. Most of those were relaxed by a learned potential and then loosely by DFT, which in a few left the potential's cell as it was.", "A label such as Cl1 counts that element's sites, in the structure's order.", "The formation energy is relative to bcc Cs, bcc Na, fcc Sr (ferromagnetic in r²SCAN+rVV10, unlike the real metal; the moments lower that metal by about 8 meV per Sr atom) and Cl₂ molecules.", "Our list of phases has no other structure of this formula, so none was compared.", "The gap of a halide in r²SCAN+rVV10 is typically 25 to 35% too narrow, by our tests."], "structure": {"cell": {"a": 7.3, "b": 7.051, "c": 8.835, "beta": 100.38}, "sites": [["Cs", "2e", 0.1645, 0.25, 0.0694], ["Na", "2e", 0.3748, 0.25, 0.6992], ["Sr", "2e", 0.8193, 0.25, 0.5445], ["Cl", "2e", 0.4279, 0.25, 0.4166], ["Cl", "2e", 0.7141, 0.25, 0.8496], ["Cl", "4f", 0.1087, -0.003, 0.7045]], "relaxed_in": "r²SCAN+rVV10", "before_relaxation": {"source": "a calculated one from the Alexandria database", "space_group": "P2_1/m", "cell": {"a": 7.576, "b": 7.436, "c": 9.013, "beta": 101.93}, "sites": [["Cs", "2e", 0.1531, 0.25, 0.0829], ["Na", "2e", 0.3835, 0.25, 0.6892], ["Sr", "2e", 0.8317, 0.25, 0.54], ["Cl", "2e", 0.4512, 0.25, 0.4136], ["Cl", "2e", 0.7262, 0.25, 0.8348], ["Cl", "4f", 0.1175, 0.0043, 0.6998]]}}, "values": {"formation_energy_eV_per_atom": -2.459, "energy_above_hull_meV_per_atom": 92, "cohesive_energy_eV_per_atom": 3.76, "band_gap_eV": 5.39, "gap_is_direct": true, "least_direct_gap_eV": 5.39, "density_g_per_cm3": 2.86, "volume_Å3_per_atom": 31.95, "magnetic_order": "none", "dimensions_of_bonding": 3, "is_polar": false, "nearest_neighbours_Å": {"Na–Cl": 2.59, "Sr–Cl": 2.88, "Cs–Cl": 3.31}, "neighbours": {"Cs": "8 Cl at 3.31 to 3.67 Å", "Na": "4 Cl (2 at 2.59 and 2 at 2.64 Å) [NaCl₄, with angles of 85, 101, 105 and 129°]", "Sr": "6 Cl (1 at 2.88 and 5 at 2.93 Å) [SrCl₆ trigonal prism]", "Cl1": "1 Na at 2.59 Å, 1 Sr at 2.88 Å and 1 Cs at 3.31 Å", "Cl2": "1 Na at 2.59 Å, 1 Sr at 2.93 Å and 3 Cs (1 at 3.50 and 2 at 3.67 Å)", "Cl3": "1 Na at 2.64 Å, 2 Sr at 2.93 Å and 2 Cs at 3.53 and 3.64 Å"}, "shortest_distances_of_other_pairs_Å": {"Na–Sr": 3.74, "Cs–Na": 3.86}, "lowest_mixture_of_other_formulas": [{"formula": "CsSr2Cl5", "space_group": "P2_1/c", "share_of_atoms": 0.571, "formation_energy_eV_per_atom": -2.806, "structure_is_by_analogy": true}, {"formula": "NaCl", "space_group": "Fm-3m", "share_of_atoms": 0.286, "formation_energy_eV_per_atom": -2.147, "structure_is_from": "the Materials Project"}, {"formula": "CsCl", "space_group": "Pm-3m", "share_of_atoms": 0.143, "formation_energy_eV_per_atom": -2.341, "structure_is_from": "the Materials Project"}], "energy_above_that_mixture_meV_per_atom": 92}, "notes_on_the_results": {"notes": ["Through its 4 Cl, Na shares edges with 2 Sr, and corners with 2 Sr. Through its 6 Cl, Sr shares edges with 2 Na and 2 Sr, and corners with 2 Na. That count leaves out Cs.", "No moments survive from a start with parallel spins.", "The band gap is direct, at Γ."], "on_the_method": {"known_error": "On compounds with a large volume per atom in our tests, it missed measured formation enthalpies by 0.06 eV per atom and volumes by 1.7% on average. Its competing phases and elements may have used any of our builds. Put on one zero, their energies agreed within 0.13 meV per atom in nine of ten, but about one magnetic run in fifty ended in another state."}}, "run_times": {"relaxation_and_ground_state": ["The learned potential PET-MAD, first guess at the structure, which DFT may not use (14 atoms): 11 s on 4 vCPUs (Intel Xeon).", "r²SCAN+rVV10 single point (14 atoms, 24 k-points, spin-polarised): 31 s on 4 vCPUs (Intel Xeon).", "r²SCAN+rVV10 single point (14 atoms, 90 k-points): 7 s on 16 vCPUs (Intel Xeon).", "r²SCAN+rVV10 relaxation (14 atoms, 24 k-points, 6 steps): 11 s on 16 vCPUs (Intel Xeon).", "r²SCAN+rVV10 single point with band energies (14 atoms, 24 k-points, bands at 73 k-points): 11 s on 16 vCPUs (Intel Xeon).", "r²SCAN+rVV10 single point with band energies (14 atoms, 24 k-points, bands at 5 k-points): 13 s on 4 vCPUs (Intel Xeon).", "Together these used 11 vCPU-minutes."]}}